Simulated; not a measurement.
{"formula": "SrAgSF", "space_group": "P4/nmm", "property": "point defect", "of": {"defect": "Li on Sr's site"}, "method": {"name": "HSE06 supercell at one k-point, with the atoms held where r²SCAN left them after a search in PBEsol, and corrected for its size", "program": "VASP 6.6.1, with our DFT code for the band gap and the permittivities, and pydefect 0.10.1 for the correction", "known_error": "Only two deep acceptors' levels were checked, which were 0.06 and 0.13 eV deeper than measured."}, "notes": ["Charges from +1 to −1 were calculated, in a supercell of 64 atoms whose images lie 11.5 Å apart. There, at one mean-value k-point, away from Γ, VASP relaxed seven defect structures with PBEsol, and then, with r²SCAN, the best at each charge that the defect held. A relaxation stops, often at its first step in the second functional, once it is predicted to gain under 4 meV more in the first or 8 meV in the second, and that gain is counted. One that runs out of steps may have up to 50 meV left. The size correction (after Kumagai and Oba) uses a static permittivity of 11 to 26 by axis.", "Only the nearest neighbours are listed, so longer bonds may be left out.", "A shallow level's depth isn't the hybrid's own, since the model takes its mass and permittivity from the study in r²SCAN.", "The remaining notes are on the crystal's structure and ground state.", "r²SCAN puts Cu's and Ag's filled d levels too high, so such a compound's gap is typically 0.6 to 1.1 eV too narrow, and can close."], "caution": "Some of these results are doubtful; see the notes after them.", "structure": {"origin_choice": 2, "cell": {"a": 4.066, "c": 9.117}, "sites": [["Ag", "2a", 0.75, 0.25, 0], ["Sr", "2c", 0.25, 0.25, 0.345], ["S", "2c", 0.25, 0.25, 0.8067], ["F", "2b", 0.75, 0.25, 0.5]], "relaxed_in": "r²SCAN", "starting_structure": "a calculated one from the Materials Project"}, "values": {"host_band_gap_eV": 2.32, "stable_charges": [0, -1], "transition_levels": [{"charges": "0/-1", "above_valence_band_eV": 0.05, "below_conduction_band_eV": 2.27, "kind": "shallow acceptor"}]}, "ground_state": {"method": "r²SCAN", "program": "our DFT code", "energy_above_hull_meV_per_atom": 0, "magnetic_order": "none"}, "notes_on_the_results": {"notes": ["The perfect crystal gains by a distortion that a defect or a carrier set off in another calculation, so it is probably unstable at 0 K, and these numbers are for the undistorted form.", "VASP then ran HSE06 on two of the defect's structures and on the perfect cell, with the atoms held. Those are the states that were stable in r²SCAN or might become so, and the hybrid hasn't tested any other charge. The valence-band top is the perfect cell's highest level, moved by r²SCAN's step from its k-point to the true top, and the gap of 2.3 eV is HSE06's by our DFT code.", "As the Fermi level rises through the gap, the defect's charge goes from 0 to −1. (0/−1) is shallow: no deeper state of its hole was found, and a hydrogen-like model with a calculated band mass of 1.4 free-electron masses binds it by roughly 0.049 eV. No positive state was found to be stable in the gap.", "Counting from the valence-band top, the study from r²SCAN's energies, in the same gap, has (0/−1) shallow, about 0.049 eV from the valence-band top by a hydrogen-like model.", "At a charge of −1, it has 4 F at 2.00 Å, where Sr had 4 F at 2.48 Å and 4 S at 3.19 Å (of which 4 S are now 3.90 Å away), and lies 1.1 Å off the site.", "In HSE06 some of the charge is in a band at a charge of 0, so that state is left out.", "These further numbers aren't settled. A state at a charge of 0 isn't counted, since some of the charge is in a band. If it is counted, then by HSE06's own states, at 0 and −1, (0/−1) lies 0.27 eV above the valence-band top. The energy of so spread a hole depends on the cell. At its one k-point, the perfect crystal's highest filled level lies 0.05 eV below the valence-band top, and the hole gains up to 0.11 eV by exchange with itself.", "Another form of this crystal is 3 meV per atom lower, so this one may be unstable to a distortion that this supercell can't hold."]}, "run_times": {"this_property": ["Our DFT code, r²SCAN single point (8 atoms, 64 k-points): 5 s on 4 vCPUs (AMD EPYC).", "Our DFT code, HSE06 single point (8 atoms, 64 k-points): 16 s on 16 vCPUs (AMD EPYC).", "Our DFT code, r²SCAN single point with band energies (8 atoms, 128 k-points, bands at 4 k-points): 7 s on 4 vCPUs (AMD EPYC).", "Our DFT code, r²SCAN DFPT Γ-point phonons, permittivity and Born charges with their ground state (8 atoms, 100 k-points, further k-points of its own for the field's response): 27 s on 16 vCPUs (AMD EPYC).", "Our DFT code, r²SCAN DFPT Γ-point phonons with their ground state (8 atoms, 384 k-points): 41 s on 16 vCPUs (AMD EPYC).", "pydefect, finite-size charge corrections, 7 runs: 2 to 3 s each on 4 vCPUs (AMD EPYC), summing to 20 s.", "Its runs, timed or not, include those on the perfect crystal, and the semilocal search for the defect's structures."]}}